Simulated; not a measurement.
{"formula": "Gd2Y2CBr5", "space_group": "C2/m", "property": "band gap", "method": {"name": "HSE06, without phonons or spin–orbit coupling", "program": "dft", "known_error": "In our tests HSE06 left no gap in two magnets that are measured to have one of about 1 eV or more."}, "notes": ["The calculation keeps the crystal's symmetry, so it could miss a gap that needs orbitals or charges to order, or atoms to pair.", "The remaining notes are on the crystal's structure and ground state.", "Without a U, r²SCAN+rVV10 can turn an insulating oxide or halide with moments into a metal."], "caution": "The crystal's structure or ground state is in some doubt; see the notes after the results.", "values": {"band_gap_eV": 0.0}, "structure": {"cell": {"a": 17.473, "b": 3.808, "c": 8.066, "beta": 103.7}, "sites": [["Gd", "4i", 0.4998, 0, 0.206], ["Y", "4i", 0.1416, 0, 0.0747], ["C", "2a", 0, 0, 0], ["Br", "2c", 0, 0, 0.5], ["Br", "4i", 0.3271, 0, 0.1733], ["Br", "4i", 0.3307, 0, 0.6541]], "relaxed_in": "r²SCAN+rVV10", "starting_structure": "a calculated one from the Open Quantum Materials Database"}, "ground_state": {"method": "r²SCAN+rVV10", "program": "dft", "energy_above_hull_meV_per_atom": 4, "band_gap_eV": 0.0, "magnetic_order": "ferrimagnetic", "kind_of_order_is_decided_in_this_method": false}, "notes_on_the_results": {"notes": ["Neither spin has a gap at the Fermi level in HSE06.", "The remaining notes are on the crystal's structure and ground state.", "The magnetic order is undecided, since the runs disagree on how the lowest states rank.", "r²SCAN+rVV10 can choose the wrong magnetic order in a metal."]}, "run_times": {"this_property": ["HSE06 single point with band energies, 2 runs (20 atoms, 24 k-points, bands at 9 k-points, spin-polarised): 2.0 to 2.6 min each on 32 vCPUs (Intel Xeon).", "PBEsol+U single point, 2 runs (20 atoms, 6 k-points, spin-polarised): 27 to 35 s each on 4 vCPUs (Intel Xeon).", "PBEsol+U search for the lowest filling of the orbitals (20 atoms, 6 k-points, spin-polarised, light settings): 2.2 min on 4 vCPUs (Intel Xeon).", "Together these used 2.7 vCPU-hours."]}}